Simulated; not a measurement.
{"title": "Later ligand exchange, on amorphous SiO₂ with 4.1 OH per nm²: first SiH₃(NiPr₂) binds at O–H and loses NiPr₂ as HNiPr₂; and in this step the grafted group loses H as H₂ to another O–H", "sort": "later ligand exchange", "process": "Steps of this sort occur in a precursor's half-cycle of atomic layer deposition. These molecules and this surface are one of many combinations that were calculated for comparison, and need not be a working process.", "equation": "O–H* + O–SiH₃* → (O)₂SiH₂* + H₂", "notation": "A star marks what is bound to the surface. The atoms before a grafted atom count the surface's hydrogens that its ligands have taken, and it may be bonded to more. NiPr₂ is diisopropylamido.", "surface": "amorphous SiO₂ with 4.1 OH per nm², carrying the product of O–H* + SiH₃(NiPr₂) → O–SiH₃* + HNiPr₂. Its Si atom is bonded to one O of the face's own", "molecules": ["SiH₃(NiPr₂), (diisopropylamino)silane (DIPAS)", "H₂, hydrogen"], "series": [{"series": "on several surfaces: first SiH₃(NiPr₂) binds at X–H and loses NiPr₂ as HNiPr₂; and in this step the grafted group loses H as H₂ to another X–H", "what_changes": "the surface", "here": "amorphous SiO₂ with 4.1 OH per nm²"}], "method": {"slab": "The slab was cut from a glass that the learned potential PET-MAD-S 1.6 quenched from the melt, and that r²SCAN+rVV10 relaxed to zero stress. Its lower part is held, and the cut bonds there are capped with H or OH. That potential chose which silanols to condense, and annealed the top, and r²SCAN+rVV10 then chose among several forms. This is one patch of 1.5 nm² of one glass, whose sites differ from each other and from other patches'. It has strained small rings, and hollows about 5 Å deep. The first exchange was kept to silanols with another Si's within 3.2 Å, so that a second is in reach. For this record DFT relaxed all but the 34 held atoms of the slab's 104 (Si₃₀H₁₄O₆₀), in a periodic cell of 12.05 by 12.04 Å at 91° (1.45 nm²) that is 25 Å high.", "dft": "Plane-wave PAW DFT in our DFT code, with a cutoff of 540 eV (around which the plane waves fade out), the Γ point alone, Gaussian smearing of 0.01 eV and a dipole correction. Each gas is one molecule in a box, at the same cutoff. Structures were converged on r²SCAN+rVV10's own forces, to 0.03 eV/Å unless a doubt says otherwise, by our optimiser, in which a learned potential only chooses the next point. Each energy is then a single point with a search for lower electronic states, magnetic ones included. The values in HSE06-D3(BJ), rev-vdW-DF2, RPBE and ωB97M-V are such single points on r²SCAN+rVV10's structures, and not those methods' own minima or saddles. RPBE has no dispersion term, so can put a state that dispersion binds, as it does a large adsorbed molecule, far too high.", "search": "Paths were searched with the potential PET-MAD (PET-MAD-S 1.6, learned from r²SCAN without spin), with D3(BJ) added. From 15 choices of reacting atoms it relaxed 206 poses with the bonds half made, tried to climb from 32 of them to saddles, and drove the bonds from 20 other starts, and found 51 paths, repeats included. The choices were of these sorts: at an OH bonded to one Si, with that group's own hydrogen; at an OH bonded to one Si, whose proton is passed on by an OH bonded to one Si. A second learned potential made 170 further searches for saddles. 3 of the lowest paths were then tried in DFT. The record gives one that runs downhill from the gas if there is one, and otherwise the lowest, preferring those without side reactions. Each saddle has a negative curvature in DFT, and was followed down on both sides. A lower path, or another reaction altogether, may exist.", "clusters": "A value “on a cluster” is the slab's in ωB97M-V, plus the named method's less ωB97M-V's on H12O3Si3, which is cut from each structure around the reacting atoms, with H on its 7 cut bonds. A gas is its own cluster. Those runs are our DFT code's, all-electron and scalar-relativistic, with the functionals in x2c-TZVPPall with added diffuse functions, and with no counterpoise correction. CCSD(T) is on restricted Hartree–Fock orbitals, with a frozen core and frozen natural orbitals, in x2c-TZVPPall, and MP2 adds the step to x2c-QZVPPall with diffuse functions, without extrapolating. Whatever the cluster leaves out, such as most of a molecule's binding by dispersion, stays the hybrid's. As a test of the cut, the change from r²SCAN+rVV10 to ωB97M-V in the barrier differs by 0.01 eV between cluster and slab, or 0% of that value.", "zero_point_terms": "They are harmonic, from the vibrations of 11 atoms at and around the reacting bonds, with all the others held. Each is for r²SCAN+rVV10's own states, and needn't suit a method whose value is between others.", "warnings": "The optimiser's points go through the program's interface for dynamics, which can warn of a trajectory's energy whenever the search jumps to an unrelated structure. A real change of electronic state at a given structure shows against its single point, and is then listed as a doubt."}, "known_errors": ["This sort of step missed our check against measurements. Against 4 measured apparent activation energies, of silanes with silica's OH and of water with Al–CH₃, with zero-point terms added, r²SCAN+rVV10 was off by 0.27 eV on average (31% of their mean size), and too low in 2. On the same structures the error was 0.26 eV (30%) in HSE06-D3(BJ), 0.28 eV (33%) in rev-vdW-DF2, 0.48 eV (56%) in RPBE. Of 5 differences over 0.3 eV between those cases, r²SCAN+rVV10 had the right sign in 3, and was off by 0.45 eV (55%) on average. One reference was measured in supercritical CO₂, and one is our slope through two measured rates. No barrier of a metal precursor, or on a nitride, was checked. As a rough test of energies, one molecule's ligand exchanges in r²SCAN+rVV10 released this share of a whole cycle's measured heat, which includes the film's condensation: 72% for Al₂O₃.", "In 97 random steps of this kind, searched with one potential, a second search with twice the tries found a path more than 0.1 eV lower, or one with no barrier, in 16, where barriers averaged 0.9 eV. Three slower ones hadn't ended, and neither search can find a mechanism that wasn't among its routes.", "On our structures, mostly of non-metals, VASP's single points repeated 133 of r²SCAN+rVV10's barriers to 0.008 eV on average (1% of their mean size), and 159 reaction energies to 0.012 eV (1%). A finer k-mesh moved such values by under 0.01 eV on average (under 1%), and by 0.17 eV at most.", "Energies are electronic ones, extrapolated to no smearing, with no zero-point, thermal or entropy terms and no spin–orbit coupling. They hold for this slab and coverage, and the slab's size wasn't varied for this case."], "reacting_bonds": {"site_and_mechanism": "at an OH bonded to one Si, whose proton is passed on by an OH bonded to one Si", "bonds_to_form": ["H99–H102", "Si101–O96", "H97–O98"], "bonds_to_break": ["O98–H99", "Si101–H102", "O96–H97"]}, "outcome": "One saddle was found on the path.", "values": [{"quantity": "barrier", "definition": "The energy of the saddle less that of the surface before the step.", "eV": {"r²SCAN+rVV10": 1.16, "CCSD(T) on a cluster": 1.51, "HSE06-D3(BJ)": 1.29, "rev-vdW-DF2": 1.18, "RPBE": 1.39, "ωB97M-V": 1.45}, "agreement": "The slab's 4 methods with dispersion span 0.29 eV, or 25% of r²SCAN+rVV10's value.", "zero_point_term_to_add_eV": {"r²SCAN+rVV10": -0.13}}, {"quantity": "reverse barrier", "definition": "The energy of the saddle less that of the path's end.", "eV": {"r²SCAN+rVV10": 1.95, "CCSD(T) on a cluster": 2.31, "HSE06-D3(BJ)": 1.94, "rev-vdW-DF2": 1.89, "RPBE": 1.95, "ωB97M-V": 2.23}, "agreement": "The slab's 4 methods with dispersion span 0.34 eV, or 17% of r²SCAN+rVV10's value.", "zero_point_term_to_add_eV": {"r²SCAN+rVV10": 0.0}}, {"quantity": "reaction energy", "definition": "The energy of the products apart less that of the surface before the step. It's negative where the step releases energy. The surface after was relaxed from this path's end, and may not be in its lowest form.", "eV": {"r²SCAN+rVV10": -0.72, "CCSD(T) on a cluster": -0.74, "HSE06-D3(BJ)": -0.57, "rev-vdW-DF2": -0.65, "RPBE": -0.57, "ωB97M-V": -0.71}, "agreement": "The slab's 4 methods with dispersion agree on the sign, and span 0.15 eV, or 21% of r²SCAN+rVV10's value. RPBE, without dispersion, has the same sign as r²SCAN+rVV10.", "zero_point_term_to_add_eV": {"r²SCAN+rVV10": -0.2}}, {"quantity": "reaction energy before anything leaves", "definition": "The energy of the path's end less that of the surface before the step.", "eV": {"r²SCAN+rVV10": -0.78, "CCSD(T) on a cluster": -0.81, "HSE06-D3(BJ)": -0.65, "rev-vdW-DF2": -0.71, "RPBE": -0.56, "ωB97M-V": -0.78}, "agreement": "The slab's 4 methods with dispersion agree on the sign, and span 0.13 eV, or 17% of r²SCAN+rVV10's value. RPBE, without dispersion, has the same sign as r²SCAN+rVV10.", "zero_point_term_to_add_eV": {"r²SCAN+rVV10": -0.14}}, {"quantity": "desorption energy of what leaves", "definition": "The energy of the products apart less that of the path's end. It includes the surface's relaxation afterwards, and no barrier to it was searched for.", "eV": {"r²SCAN+rVV10": 0.06, "CCSD(T) on a cluster": 0.06, "HSE06-D3(BJ)": 0.08, "rev-vdW-DF2": 0.06, "RPBE": -0.01, "ωB97M-V": 0.07}, "agreement": "The slab's 4 methods with dispersion agree on the sign, and span 0.02 eV.", "zero_point_term_to_add_eV": {"r²SCAN+rVV10": -0.06}}], "rate_constants": {"about": "log₁₀ of rates in s⁻¹ over one saddle at one site, by harmonic transition-state theory. Each takes its method's energies, and r²SCAN+rVV10's quantum vibrations of the atoms that the zero-point terms cover, with those under 50 cm⁻¹ raised to that. The spread is that of the methods with dispersion. It isn't the whole error, since tunnelling, other paths, anharmonic motion and the other atoms' entropy are left out. None is given where a barrier is too low for the theory, or from a molecule that the method binds by under 3kT. They haven't been checked against measurements, and aren't rates of growth or etching.", "tables": [{"of": "From the surface before the step over the saddle.", "rates": [{"celsius": 100, "log10_per_second": {"r²SCAN+rVV10": -2.5, "CCSD(T) on a cluster": -7.2, "HSE06-D3(BJ)": -4.3, "rev-vdW-DF2": -2.8, "RPBE": -5.6, "ωB97M-V": -6.4}, "spread_in_decades": 4.7}, {"celsius": 200, "log10_per_second": {"r²SCAN+rVV10": 0.3, "CCSD(T) on a cluster": -3.4, "HSE06-D3(BJ)": -1.1, "rev-vdW-DF2": 0.1, "RPBE": -2.1, "ωB97M-V": -2.7}, "spread_in_decades": 3.7}, {"celsius": 300, "log10_per_second": {"r²SCAN+rVV10": 2.1, "CCSD(T) on a cluster": -0.9, "HSE06-D3(BJ)": 1.0, "rev-vdW-DF2": 2.0, "RPBE": 0.1, "ωB97M-V": -0.4}, "spread_in_decades": 3.0}, {"celsius": 400, "log10_per_second": {"r²SCAN+rVV10": 3.4, "CCSD(T) on a cluster": 0.8, "HSE06-D3(BJ)": 2.4, "rev-vdW-DF2": 3.3, "RPBE": 1.7, "ωB97M-V": 1.3}, "spread_in_decades": 2.6}]}]}, "notes": ["A separate search over sites and conformers found no product of this equation alone that lies more than 0.05 eV below this path's."], "states": {"about": "All of these are r²SCAN+rVV10's, unless a key names another method. An atom's number is its place in the cell, and a bonded neighbour is any atom within about 1.3 times the sum of the covalent radii, which at a saddle can be a mere contact. Energies count from the surface before the step, with any arriving gas far away. An imaginary wavenumber is from DFT's curvature along a direction that the optimiser's model gave, so its size is a lower limit. Stiff vibrations are the harmonic ones above 1300 cm⁻¹, of the atoms around the reacting bonds alone. A slab's gap and edges are those of the whole thin slab at its k-points, surface states and underside included, so they aren't the material's own. Where a molecule has no bound empty level, its LUMO is a state of its box. The dipole is the whole cell's, and is positive where its positive end is on top.", "in_order": [{"state": "the surface before the step", "is": "a minimum", "energy_eV": 0.0, "lengths_Å": {"H99–H102": 4.1, "Si101–O96": 4.11, "H97–O98": 2.93, "O98–H99": 0.98, "Si101–H102": 1.48, "O96–H97": 0.97}, "stiff_vibrations_per_cm": [2211, 2249, 2260, 3491, 3713], "bonded_neighbours_Å": {"O96": "H97 0.97, Si72 1.63", "H97": "O96 0.97", "O98": "H99 0.98, Si74 1.60", "H99": "O98 0.98", "Si101": "H103 1.48, H104 1.48, H102 1.48, O100 1.65", "H102": "Si101 1.48"}, "bader_charges_e": {"O96": -1.45, "H97": 0.63, "O98": -1.49, "H99": 0.66, "Si101": 2.94, "H102": -0.7}, "gap_eV": {"r²SCAN+rVV10": 6.29, "HSE06-D3(BJ)": 7.45}, "band_edges_from_the_vacuum_eV": {"r²SCAN+rVV10": {"highest_filled": -8.21, "lowest_empty": -1.91}, "HSE06-D3(BJ)": {"highest_filled": -9.13, "lowest_empty": -1.69}}, "dipole_e_Å": -0.47}, {"state": "the path's start", "is": "a minimum", "energy_eV": 0.0, "lengths_Å": {"H99–H102": 3.34, "Si101–O96": 2.95, "H97–O98": 1.71, "O98–H99": 0.96, "Si101–H102": 1.49, "O96–H97": 0.97}}, {"state": "the saddle", "is": "a saddle", "energy_eV": 1.16, "lengths_Å": {"H99–H102": 1.11, "Si101–O96": 1.82, "H97–O98": 1.26, "O98–H99": 1.11, "Si101–H102": 1.66, "O96–H97": 1.16}, "angles_deg": {"O98–H99–H102": 156, "Si101–H102–H99": 118, "H102–Si101–O96": 84, "H97–O96–Si101": 106, "H99–O98–H97": 83, "O96–H97–O98": 158}, "imaginary_wavenumber_per_cm": 997, "stiff_vibrations_per_cm": [1372, 1620, 1717, 2018, 2183, 2239], "bonded_neighbours_Å": {"O96": "H97 1.16, Si72 1.67, Si101 1.82", "H97": "O96 1.16", "O98": "H99 1.11, Si74 1.63", "H99": "O98 1.11", "Si101": "H103 1.48, H104 1.49, H102 1.66, O100 1.69, O96 1.82", "H102": "Si101 1.66"}, "bader_charges_e": {"O96": -1.59, "H97": 0.65, "O98": -1.43, "H99": 0.53, "Si101": 3.03, "H102": -0.61}, "gap_eV": {"r²SCAN+rVV10": 5.22, "HSE06-D3(BJ)": 6.02}, "dipole_e_Å": -0.64}, {"state": "the path's end", "is": "a minimum", "energy_eV": -0.78, "lengths_Å": {"H99–H102": 0.74, "Si101–O96": 1.65, "H97–O98": 0.96, "O98–H99": 2.98, "Si101–H102": 4.36, "O96–H97": 2.02}, "stiff_vibrations_per_cm": [2280, 2295, 3775, 4391], "bonded_neighbours_Å": {"O96": "Si72 1.63, Si101 1.65", "H97": "O98 0.96", "O98": "H97 0.96, Si74 1.61", "H99": "H102 0.74", "Si101": "H103 1.47, H104 1.47, O100 1.64, O96 1.65", "H102": "H99 0.74"}, "bader_charges_e": {"O96": -1.68, "H97": 0.64, "O98": -1.46, "H99": -0.01, "Si101": 3.1, "H102": 0.02}, "gap_eV": {"r²SCAN+rVV10": 6.42, "HSE06-D3(BJ)": 7.37}, "dipole_e_Å": -0.5}, {"state": "the surface after the step", "is": "a minimum", "lengths_Å": {"Si101–O96": 1.65, "H97–O98": 0.96, "O96–H97": 1.94}, "stiff_vibrations_per_cm": [2281, 2294, 3747], "bonded_neighbours_Å": {"O96": "Si72 1.63, Si101 1.65", "H97": "O98 0.96", "O98": "H97 0.96, Si74 1.61", "Si101": "H103 1.47, H104 1.47, O100 1.63, O96 1.65"}, "bader_charges_e": {"O96": -1.68, "H97": 0.64, "O98": -1.46, "Si101": 3.1}, "gap_eV": {"r²SCAN+rVV10": 6.44, "HSE06-D3(BJ)": 7.39}, "band_edges_from_the_vacuum_eV": {"r²SCAN+rVV10": {"highest_filled": -8.34, "lowest_empty": -1.9}, "HSE06-D3(BJ)": {"highest_filled": -9.08, "lowest_empty": -1.69}}, "dipole_e_Å": -0.51}, {"state": "the leaving gas", "is": "a molecule of H₂", "lengths_Å": {"H99–H102": 0.74}, "stiff_vibrations_per_cm": [4428], "bonded_neighbours_Å": {"H99": "H102 0.74", "H102": "H99 0.74"}, "bader_charges_e": {"H99": 0.0, "H102": 0.0}, "homo_lumo_gap_eV": {"r²SCAN+rVV10": 10.91, "HSE06-D3(BJ)": 11.49}}]}, "structures": {"about": "Positions in Å of the reacting groups and the atoms that hold them, with the vacuum along +z. The slab is periodic in its plane, so two bonded atoms may be printed a cell apart. The minima and saddles are r²SCAN+rVV10's.", "the path's start": "Si72 8.26 6.36 14.73; Si74 7.38 1.81 14.83; O96 8.49 5.01 15.56; H97 7.80 4.36 15.81; O98 7.18 2.80 16.11; H99 7.04 2.41 16.97; O100 11.40 5.29 15.79; Si101 10.93 4.47 17.12; H102 10.28 3.20 16.73; H103 10.02 5.26 17.98; H104 12.16 4.13 17.88", "the saddle": "Si72 8.31 6.41 14.70; Si74 7.40 1.91 14.81; O96 8.59 5.01 15.56; H97 7.80 4.15 15.61; O98 7.29 3.05 15.96; H99 7.98 3.16 16.83; O100 11.09 5.37 15.80; Si101 9.93 4.54 16.70; H102 8.74 3.67 17.47; H103 10.03 5.32 17.95; H104 10.58 3.22 16.48", "the path's end": "Si72 8.28 6.48 14.69; Si74 7.42 1.83 14.87; O96 8.50 5.13 15.56; H97 7.18 3.68 16.05; O98 7.36 2.74 16.19; H99 5.28 4.79 16.76; O100 11.11 5.44 15.88; Si101 9.83 4.53 16.34; H102 5.56 5.43 16.49; H103 9.63 4.61 17.80; H104 10.09 3.15 15.90"}, "run_times": ["search for the lowest product with the learned potential PET-MAD and D3(BJ), 2 runs (104 to 126 atoms): 540 to 578 s each on 16 vCPUs (AMD EPYC, Intel Xeon).", "first guesses at the step's saddles with the learned potential PET-MAD and D3(BJ), 2 runs (104 to 126 atoms): 360 to 395 s each on 16 vCPUs (Intel Xeon).", "relaxations with a learned potential, and not DFT, 2 runs (102 to 104 atoms): 17 to 27 s each on one shared H100.", "checks of the proposed structures with the learned potential PET-MAD and D3(BJ), 3 runs (104 to 126 atoms): 55 to 197 s each on 8 vCPUs (AMD EPYC, Intel Xeon).", "r²SCAN+rVV10 relaxation in our DFT code, with the learned potential PET-MAD choosing the steps, 11 runs (101 to 104 atoms): 31 to 124 s each on 16 vCPUs (AMD EPYC, Intel Xeon).", "r²SCAN+rVV10 single point in our DFT code, with a search for lower electronic states, 14 runs (101 to 104 atoms): 40 to 78 s each on 16 vCPUs (AMD EPYC, Intel Xeon).", "r²SCAN+rVV10 relaxation of a molecule in our DFT code, with the learned potential PET-MAD choosing the steps, 2 runs (2 to 25 atoms): 15 to 45 s each on 8 vCPUs (AMD EPYC).", "r²SCAN+rVV10 single point of a molecule in our DFT code, with a search for lower electronic states, 2 runs (2 to 25 atoms): 16 to 52 s each on 8 vCPUs (AMD EPYC).", "search for the step's paths with the learned potential PET-MAD and D3(BJ) (104 atoms): 3,696 s on 16 vCPUs (AMD EPYC).", "searches for saddles and their ends with a learned potential, and not DFT, 3 runs (104 atoms): 19 to 72 s each on one shared H100.", "turning groups about their bonds, with no energies: 2 s on 4 vCPUs (Intel Xeon).", "r²SCAN+rVV10 search for saddles and their ends in our DFT code, with the learned potential PET-MAD choosing the steps (104 atoms): 883 s on 16 vCPUs (AMD EPYC).", "rev-vdW-DF2 single point of a molecule in our DFT code, with a search for lower electronic states (2 atoms): 17 s on 8 vCPUs (AMD EPYC).", "RPBE single point of a molecule in our DFT code, with a search for lower electronic states (2 atoms): 8 s on 8 vCPUs (AMD EPYC).", "HSE06-D3(BJ) single point of a molecule in our DFT code, with a search for lower electronic states (2 atoms): 16 s on 8 vCPUs (AMD EPYC).", "ωB97M-V single point of a molecule in our DFT code, with a search for lower electronic states (2 atoms): 47 s on 8 vCPUs (AMD EPYC).", "rev-vdW-DF2 single point in our DFT code, with a search for lower electronic states (104 atoms): 37 s on 16 vCPUs (AMD EPYC).", "RPBE single point in our DFT code, with a search for lower electronic states (104 atoms): 32 s on 16 vCPUs (AMD EPYC).", "HSE06-D3(BJ) single point in our DFT code, with a search for lower electronic states (104 atoms): 18 s on one H200.", "ωB97M-V single point in our DFT code, with a search for lower electronic states (104 atoms): 25 s on one H200.", "rev-vdW-DF2 single points on 3 structures in our DFT code, with a search for lower electronic states (104 atoms): 133 s on 16 vCPUs (Intel Xeon).", "RPBE single points on 3 structures in our DFT code, with a search for lower electronic states (104 atoms): 78 s on 16 vCPUs (AMD EPYC).", "HSE06-D3(BJ) single points on 3 structures in our DFT code, with a search for lower electronic states (104 atoms): 32 s on one H200.", "ωB97M-V single points on 3 structures in our DFT code, with a search for lower electronic states (104 atoms): 74 s on one H200.", "r²SCAN+rVV10 force constants by finite differences in our DFT code, 4 runs (102 to 104 atoms): 492 to 1,151 s each on 16 vCPUs (AMD EPYC, Intel Xeon).", "r²SCAN+rVV10 force constants by finite differences in our DFT code (2 atoms): 34 s on 8 vCPUs (AMD EPYC).", "single points of a molecule or a capped cluster in HSE06-D3(BJ), ωB97M-V, r²SCAN+rVV10, in a triple-zeta basis, in our DFT code, 5 runs (2 to 18 atoms): 5 to 16 s each on 8 vCPUs (AMD EPYC).", "CCSD(T) of a molecule or a capped cluster in a triple-zeta basis, with MP2 in a quadruple-zeta one, in our DFT code, 4 runs (16 to 18 atoms): 42 to 95 s each on 16 vCPUs (AMD EPYC, Intel Xeon).", "CCSD(T) of a molecule or a capped cluster in a triple-zeta basis, with MP2 in a quadruple-zeta one, in our DFT code (2 atoms): 7 s on 8 vCPUs (Intel Xeon)."]}